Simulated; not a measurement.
{"formula": "Li2ScNpS4", "space_group": "P2/m", "property": "Bader charges", "method": {"name": "r²SCAN, with Bader's analysis of the density", "program": "our DFT code", "known_error": "In our tests on over 100 crystals, our DFT code's and VASP's mean charges of an element differed by 0.01 e in the median, and by about 0.3 e at most, in perchlorates, where our DFT code's match a calculation with all the electrons."}, "notes": ["A Bader charge is not an oxidation state: in a salt it's usually smaller, and in an alloy it also counts how the atoms share the space.", "Our own script averages the atoms' charges, and gives any maximum of the density on a bond between two like atoms of a non-metal or metalloid to those atoms.", "Electrons between the atoms, as in an electride, count as an atom's unless the density has a maximum there.", "The values leave out spin–orbit coupling.", "The remaining notes are on the crystal's structure and ground state.", "A partly filled 5f shell has several states in r²SCAN, and a calculation can end in one that is up to 0.1 eV per atom above the lowest, with another gap and another ranking of the magnetic orders.", "The ground state's moments on neptunium are the spins alone, without the orbital moments that spin–orbit coupling brings. The real moments on neptunium, and their order, may be quite different, or they may vanish.", "r²SCAN puts the filled 5f levels of neptunium too high and the empty ones too low, which can close a gap, and then makes its magnetic order unreliable.", "r²SCAN can give a metal moments that are too large, or that the real one lacks, and can choose the wrong order."], "caution": "The crystal's structure or ground state is in some doubt; see the notes after the results.", "structure": {"cell": {"a": 6.542, "b": 3.85, "c": 6.697, "beta": 110.02}, "sites": [["Li", "1a", 0, 0, 0], ["Li", "1f", 0, 0.5, 0.5], ["Sc", "1e", 0.5, 0.5, 0], ["Np", "1g", 0.5, 0, 0.5], ["S", "2m", 0.2569, 0, 0.7667], ["S", "2n", 0.2487, 0.5, 0.2305]], "relaxed_in": "r²SCAN", "starting_structure": "a calculated one from the Alexandria database"}, "values": {"mean_charges_e": {"Li": 0.91, "Sc": 1.87, "Np": 1.85, "S": -1.39}, "mean_basin_volumes_Å3": {"Li": 3.9, "Sc": 10.4, "Np": 19.9, "S": 30.1}}, "ground_state": {"method": "r²SCAN", "program": "our DFT code", "energy_above_hull_meV_per_atom": 42, "magnetic_order": "ferromagnetic", "kind_of_order_is_decided_in_this_method": false}, "notes_on_the_results": {"notes": ["The remaining notes are on the crystal's structure and ground state.", "The magnetic order is undecided, since the lowest states are too close to rank with confidence.", "The ground state's bands, in r²SCAN, touch or overlap only slightly, and that functional can close a real gap."]}, "run_times": {"this_property": ["Our DFT code, r²SCAN single point with Bader charges (8 atoms, 640 k-points, spin-polarised): 79 s on 16 vCPUs (Intel Xeon)."]}}